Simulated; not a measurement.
{"formula": "NaErO2", "space_group": "C2/c", "property": "large polarons", "method": {"name": "r²SCAN, by Fröhlich's model and Feynman's solution of it, from the band masses, the Born charges and the vibrations at Γ", "program": "our DFT code", "known_error": "In our tests on six simple semiconductors and halides, the electrons' coupling lay within 20% of the value that follows from measurements in five (listed by Devreese, arXiv:cond-mat/0004497) and was half of it in CuCl (whose measured phonon we took from memory), and holes, edges of d or f bands and compounds of Pb, Bi or Po weren't tested; none of those tests used our PAW files with 4f in the core."}, "notes": ["With 4f held in the core, the band edges are those of the other electrons, and the real crystal may have a 4f level between them.", "Masses are in electron masses, at the polar phonons' energy from each band edge, and α is the Fröhlich coupling. The model leaves out short-range forces, which can trap a carrier whatever its α.", "Here k is in the reciprocal vectors of the cell that is given.", "The remaining notes are on the crystal's structure and ground state.", "Er is calculated as trivalent, with its 4f electrons held in the core, so their moment and levels are left out. Its PAW file is pslibrary's, regenerated with an added f projector that was set by agreement with VASP.", "The gap in r²SCAN is usually too narrow, but the 4f levels that are left out, above all Pr's and Tb's, can really lie inside a wide gap, and make the real one narrower still."], "structure": {"cell": {"a": 6.565, "b": 13.037, "c": 5.847, "beta": 122.92}, "sites": [["Na", "4e", 0, 0.0557, 0.25], ["Na", "4e", 0, 0.8198, 0.25], ["Er", "4e", 0, 0.3067, 0.25], ["Er", "4e", 0, 0.5672, 0.25], ["O", "8f", 0.2056, 0.4365, 0.2082], ["O", "8f", 0.2296, 0.3119, 0.7099]], "relaxed_in": "r²SCAN", "starting_structure": "a measured one from the Crystallography Open Database"}, "values": {"electron_frohlich_coupling": 2.1, "electron_polaron_binding_meV": 141, "electron_polaron_mass_m_e": 0.64, "hole_frohlich_coupling": 5.59, "hole_polaron_binding_meV": null, "hole_polaron_mass_m_e": null, "mean_longitudinal_polar_phonon_meV": 65}, "ground_state": {"method": "r²SCAN", "program": "our DFT code", "energy_above_hull_meV_per_atom": 0, "magnetic_order_without_4f_moments": "none"}, "notes_on_the_results": {"notes": ["ε∞ is 3.42 and ε₀ is 14.6, and 1/ε∞ − 1/ε₀, as a mean over directions, is 0.223. The longitudinal polar modes that screen most lie at about 70 meV.", "Electrons, at Γ: the conductivity mass is 0.42, and α uses ⟨√m⟩² = 0.42. Summed over the polar modes, α is 2.10, and with a mean phonon of 65 meV the length √(ħ/2mω) is 11.8 Å. The polaron is bound by 141 meV, and its mass is 0.64.", "Holes, at Γ: the conductivity mass is 3.6, and α uses ⟨√m⟩² = 2.9, over 2 bands. Summed over the polar modes, α is 5.59, and with a mean phonon of 65 meV the length √(ħ/2mω) is 4.5 Å. The polaron is bound by 400 meV, and its mass is 20. The bands' mixing, which is left out, would make the polaron heavier. By direction and band, the masses run from about 1.2 to 8.3 or more, so one mass stands for them only roughly. The polaron's binding and mass count as no value, since so strongly coupled a carrier may well trap itself and hop, which a large polaron's model doesn't describe. Another valley at the zone-boundary point k = (0, 1, 0), 0.09 eV further from the gap, is left out.", "Each band within 0.12 eV of an edge is calculated out to 0.4 Å⁻¹ from it, and interpolated smoothly between the calculated directions. The conductivity mass is from the carriers' mean squared speed in those bands, by Boltzmann's weights. Their kT is set to two fifths of the phonons' energy, so that a parabolic band's current would be carried at that energy.", "For the coupling and the range of masses, a band is taken as a parabola in each direction, which understates α and the polaron's mass where it flattens further out. Where it doesn't reach the phonons' energy, the parabola is fitted where it comes nearest to that, and is rough. In the coupling, a split-off band counts by its Boltzmann factor at 300 K, or is left out if it's over 0.04 eV away and flat in some direction. A polaron's mass is the conductivity mass times the factor that Feynman's whole solution gives for the ellipsoid that best fits its band."]}, "run_times": {"this_property": ["Our DFT code, r²SCAN DFPT Γ-point phonons, permittivity and Born charges with their ground state (16 atoms, 48 k-points, 576-point k-mesh for the field's response in a reduced basis): 6.7 min on 16 vCPUs (AMD EPYC).", "Our DFT code, r²SCAN single point with band energies (16 atoms, 48 k-points, bands at 105 k-points): 9 s on 16 vCPUs (Intel Xeon).", "Our DFT code, r²SCAN single point with band energies, 3 runs (16 atoms, 48 k-points, bands at 5 k-points): 6 to 7 s each on 4 vCPUs (AMD EPYC), summing to 20 s.", "Together these used 1.8 vCPU-hours."]}}